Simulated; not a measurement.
{"formula": "NiCu2Au4", "space_group": "I4/mmm", "property": "plasma frequency and Fermi velocity", "method": {"name": "r²SCAN", "program": "The DFT code and BoltzTraP2 26.3.1", "known_error": "In our tests on 28 metals, its plasma frequencies missed the measured ones by 13% in the median and were mostly too high, most of all in the magnets Fe and FeSn, at 1.7 and 2.6 times the measured."}, "notes": ["BoltzTraP2 interpolated the bands from 183 irreducible k-points. The sums over the Fermi surface are at 300 K, without spin–orbit coupling. The plasma frequency is Drude's, unscreened. All electrons are taken to have one mean free path λ, which isn't calculated. Correlations that make electrons heavier are left out."], "values": {"plasma_frequency_eV": 5.56, "rms_fermi_velocity_1e5_m_per_s": 6.94, "resistivity_times_mean_free_path_1e-16_ohm_m2": 11.9, "lowest_plasma_frequency_eV": 5.43, "highest_plasma_frequency_eV": 5.63, "resistivity_times_mean_free_path_along_best_axis_1e-16_ohm_m2": 11.7, "resistivity_times_mean_free_path_along_worst_axis_1e-16_ohm_m2": 12.2}, "structure": {"cell": {"a": 5.615, "c": 7.004}, "sites": [["Ni", "2a", 0, 0, 0], ["Cu", "4c", 0, 0.5, 0], ["Au", "8f", 0.25, 0.25, 0.25]], "relaxed_in": "r²SCAN", "starting_structure": "a calculated one from the Alexandria database"}, "ground_state": {"method": "r²SCAN", "program": "dft", "energy_above_hull_meV_per_atom": 66, "magnetic_order": "none"}, "notes_on_the_results": {"notes": ["The plasma frequency is 5.63 eV in the ab plane and 5.43 along c, with a root mean square of 5.56. On their own k-mesh, these sums have 0.39 states per eV and atom at the Fermi level.", "The resistivity times λ is 11.7 × 10⁻¹⁶ Ω m² in the ab plane and 12.2 along c, with a harmonic mean of 11.9."]}, "run_times": {"this_property": ["r²SCAN single point with band energies, 2 runs (7 atoms, 384 k-points): 22 s (bands at 75 k-points) and 33 s (bands at 183 k-points) on 4 vCPUs (Intel Xeon).", "r²SCAN single point with band energies (7 atoms, 384 k-points, bands at 320 k-points): 10 s on 16 vCPUs (Intel Xeon).", "BoltzTraP2, band interpolation and Boltzmann transport, 2 runs (7 atoms, 8 bands): 8 s (75 irreducible k-points) and 10 s (183 irreducible k-points) on 4 vCPUs (AMD EPYC).", "Together these used 7.5 vCPU-minutes."]}}